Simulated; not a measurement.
{"formula": "ZrTi2NiPd3As4", "space_group": "Pm", "property": "band gap", "method": {"name": "HSE06, without phonons or spin–orbit coupling", "program": "dft", "known_error": "In our tests HSE06 closed several narrow gaps, of up to 0.3 eV, and an optical one of 0.75 eV. A zero can also be false where the real crystal has a lower symmetry."}, "values": {"band_gap_eV": 0.0}, "structure": {"cell": {"a": 6.429, "b": 3.81, "c": 7.467, "beta": 90.87}, "sites": [["Zr", "1a", 0, 0, 0], ["Ti", "1a", 0.4985, 0, 0.8565], ["Ti", "1b", 0.0781, 0.5, 0.3715], ["Ni", "1a", 0.3943, 0, 0.2382], ["Pd", "1a", 0.9132, 0, 0.6211], ["Pd", "1b", 0.1907, 0.5, 0.7448], ["Pd", "1b", 0.6784, 0.5, 0.1242], ["As", "1a", 0.3221, 0, 0.5431], ["As", "1a", 0.7847, 0, 0.315], ["As", "1b", 0.2932, 0.5, 0.0729], ["As", "1b", 0.7589, 0.5, 0.795]], "relaxed_in": "r²SCAN", "starting_structure": "a calculated one from the Open Quantum Materials Database"}, "ground_state": {"method": "r²SCAN", "program": "dft", "energy_above_hull_meV_per_atom": 35, "band_gap_eV": 0.0, "magnetic_order": "none"}, "notes_on_the_results": {"notes": ["The valence and conduction bands overlap, by at least 0.39 eV."]}, "run_times": {"this_property": ["HSE06 single point with band energies (11 atoms, 105 k-points, bands at 17 k-points): 33 s on 16 vCPUs (AMD EPYC)."]}}